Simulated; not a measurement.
{"formula": "LaRh2Cu3", "space_group": "P6/mmm", "property": "electric field gradients and quadrupole couplings", "method": {"name": "r²SCAN", "program": "dft", "known_error": "In our tests on 74 crystals, 83 quadrupole couplings of various elements lay typically 10% from the measured ones, and within 25% four times in five, though small ones can be far off."}, "notes": ["The gradients are for atoms at rest. Vzz is the tensor's principal value of largest size. A coupling is the size of eQVzz/h, for the isotope's tabulated quadrupole moment Q (Stone, IAEA, INDC(NDS)-0833, 2021)."], "caution": "Some of these results are doubtful; see the notes after them.", "values": {"sites": {"La": {"Vzz_1e21_V_per_m2": 2.06, "asymmetry": 0.0, "isotope": "139La", "quadrupole_coupling_size_MHz": 10.3, "highest_NQR_line_MHz": 2.2}, "Rh": {"Vzz_1e21_V_per_m2": -8.17, "asymmetry": 0.0}, "Cu": {"Vzz_1e21_V_per_m2": 5.52, "asymmetry": 0.28, "Vzz_axis": "at right angles to c", "isotope": "63Cu", "quadrupole_coupling_size_MHz": 29.4, "highest_NQR_line_MHz": 14.9}}}, "structure": {"cell": {"a": 5.059, "c": 4.328}, "sites": [["La", "1a", 0, 0, 0], ["Rh", "2c", "1/3", "2/3", 0], ["Cu", "3g", 0.5, 0, 0.5]], "relaxed_in": "r²SCAN", "starting_structure": "a calculated one from the Alexandria database"}, "ground_state": {"method": "r²SCAN", "program": "dft", "energy_above_hull_meV_per_atom": 79, "magnetic_order": "none"}, "notes_on_the_results": {"notes": ["By Löwdin's projections, Cu's d orbitals hold 9.74 electrons, and dxy + dx²−y² − (dxz + dyz)/2 − dz² is −0.02, with z along the axis of Vzz. These counts move charge from anions to cations, so they compare only between sites with like neighbours, and to about 0.03 electron. A positive imbalance makes Vzz more positive, but uneven p orbitals, which aren't counted, often outweigh it.", "At La and Rh, a coarser mesh of k-points may change the gradient by up to a quarter, or by 0.04 × 10²¹ V/m² where it is small."]}, "run_times": {"this_property": ["r²SCAN single point with electric field gradients, 2 runs (6 atoms): 21 s (2,535 k-points) and 31 s (4,864 k-points) on 4 vCPUs (AMD EPYC).", "r²SCAN single point (6 atoms, 1,200 k-points): 18 s on 4 vCPUs (AMD EPYC).", "Together these used 4.7 vCPU-minutes."]}}